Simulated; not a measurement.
{"formula": "BaLaGa3O7", "space_group": "Cmm2", "property": "phonon spectrum", "method": {"name": "harmonic phonons by finite displacements in r²SCAN", "program": "The DFT code for the forces and phonopy 4.13 for the interpolation, with our own scripts for the force constants and sums", "known_error": "In our tests of r²SCAN on insulators without moments, the highest optical frequency at Γ, without any longitudinal shift, was typically 1.3% from the measured one (91 crystals) and the entropy at 298 K 1.2% (62), with nine in ten within about 6 and 4%, but one soft polar mode was 30% too low."}, "notes": ["The force constants are from frozen waves at 6 distinct wavevectors, on a superlattice that is at least 10 Å across.", "The LO–TO splitting is from Born charges and ε∞ found by perturbation theory with r²SCAN.", "The optical frequencies at Γ are without the shift of the longitudinal modes.", "The sums over the modes are given whether or not the crystal survives to each temperature, and leave out anharmonicity and thermal expansion.", "An instability between the calculated wavevectors could be missed, as could a weak one to a uniform strain.", "The Debye temperature is that of a Debye spectrum with the same mean frequency, and can lie far from the usual one, which rests on the sound waves.", "The dispersion's lines are in the reciprocal axes of the conventional cell, and run from Γ up to the wave that doubles the primitive cell. A point with * is interpolated, which is least sure for the lowest branches, and can make a real mode imaginary. At ζ = 0 the longitudinal modes have their shift for that direction.", "Wavevectors q are in the reciprocal axes of the conventional cell.", "The remaining notes are on the crystal's structure and ground state.", "The gap in r²SCAN is typically 20 to 30% too narrow, by our tests."], "structure": {"cell": {"a": 11.473, "b": 11.628, "c": 5.42}, "sites": [["Ba", "4e", 0, 0.1625, 0], ["La", "4d", 0.3384, 0, 0.0168], ["Ga", "4c", 0.25, 0.25, 0.498], ["Ga", "4d", 0.1488, 0, 0.4743], ["Ga", "4e", 0, 0.3609, 0.5368], ["O", "2a", 0, 0, 0.3565], ["O", "2b", 0, 0.5, 0.7061], ["O", "4d", 0.1596, 0, 0.8051], ["O", "4e", 0, 0.3748, 0.2037], ["O", "8f", 0.1274, 0.2955, 0.6927], ["O", "8f", 0.2166, 0.123, 0.3021]], "relaxed_in": "r²SCAN", "starting_structure": "a calculated one from the Alexandria database"}, "values": {"has_imaginary_modes": false, "highest_frequency_cm-1": 824, "optical_frequencies_at_gamma_cm-1": [53, 55, 74, 83, 94, 98, 101, 104, 114, 120, 120, 133, 135, 143, 150, 155, 160, 165, 165, 170, 173, 177, 189, 204, 208, 212, 215, 221, 226, 234, 241, 244, 245, 264, 274, 274, 292, 297, 303, 305, 308, 338, 385, 421, 423, 437, 470, 471, 479, 481, 490, 494, 500, 509, 516, 595, 628, 637, 641, 642, 645, 656, 678, 683, 699, 735, 752, 766, 812], "highest_longitudinal_frequency_at_gamma_cm-1": 824, "frequencies_at_zone_boundary_cm-1": {"q = (1, 0, 1/2)": [43, 55, 72, 74, 78, 81, 85, 91, 96, 100, 102, 111, 115, 116, 126, 127, 141, 142, 162, 162, 165, 167, 167, 177, 179, 180, 183, 186, 192, 196, 207, 217, 218, 232, 245, 261, 263, 279, 297, 299, 316, 322, 332, 333, 340, 355, 366, 370, 450, 470, 471, 480, 486, 488, 526, 528, 536, 545, 595, 630, 639, 651, 654, 654, 662, 684, 702, 725, 731, 733, 765, 807], "q = (1/2, 1/2, 0)": [46, 46, 52, 60, 73, 81, 86, 87, 91, 99, 114, 115, 119, 121, 131, 135, 140, 143, 155, 160, 165, 168, 178, 180, 183, 185, 191, 193, 209, 209, 219, 220, 222, 226, 252, 257, 267, 273, 289, 297, 300, 312, 319, 336, 388, 398, 411, 422, 441, 470, 474, 476, 488, 488, 502, 502, 510, 510, 616, 622, 628, 641, 650, 654, 679, 682, 696, 717, 731, 750, 768, 817], "q = (1/2, 1/2, 1/2)": [53, 71, 75, 77, 79, 80, 88, 92, 95, 101, 103, 104, 111, 116, 119, 128, 140, 141, 145, 149, 160, 164, 174, 176, 178, 179, 184, 197, 207, 207, 213, 214, 230, 233, 244, 247, 272, 278, 296, 303, 308, 313, 328, 330, 342, 347, 374, 377, 453, 469, 474, 482, 493, 493, 507, 507, 546, 550, 613, 615, 631, 649, 650, 658, 662, 689, 713, 716, 722, 744, 764, 808], "q = (0, 0, 1/2)": [53, 66, 67, 71, 72, 76, 80, 88, 90, 102, 105, 108, 108, 122, 126, 126, 138, 144, 146, 148, 155, 159, 171, 173, 175, 200, 201, 204, 206, 208, 218, 221, 230, 235, 245, 263, 264, 266, 280, 293, 299, 306, 314, 349, 352, 355, 372, 374, 449, 472, 476, 489, 491, 500, 502, 507, 520, 565, 596, 630, 639, 640, 646, 656, 670, 684, 686, 727, 734, 753, 761, 807], "q = (1, 0, 0)": [58, 66, 68, 72, 72, 74, 77, 79, 91, 99, 99, 103, 113, 125, 130, 141, 147, 155, 162, 164, 167, 170, 173, 178, 183, 183, 188, 194, 194, 196, 203, 220, 222, 230, 251, 263, 264, 277, 278, 299, 306, 312, 326, 332, 385, 399, 406, 431, 439, 469, 472, 480, 486, 492, 504, 505, 507, 513, 596, 627, 635, 642, 654, 655, 676, 683, 698, 714, 739, 746, 768, 814]}, "dispersion_cm-1": {"(ζ, 0, 0)": {"ζ = 0": [0, 0, 0, 53, 55, 74, 83, 94, 98, 104, 106, 114, 120, 124, 135, 137, 143, 150, 155, 160, 165, 165, 170, 173, 178, 189, 204, 208, 213, 215, 222, 226, 234, 241, 245, 264, 270, 274, 274, 292, 297, 304, 305, 338, 385, 397, 423, 435, 437, 470, 471, 479, 484, 490, 494, 505, 509, 516, 595, 628, 637, 641, 645, 652, 676, 683, 699, 714, 735, 752, 766, 824], "ζ = 1/2*": [39, 42, 56, 64, 71, 79, 81, 88, 93, 98, 102, 113, 118, 123, 134, 137, 141, 144, 157, 158, 169, 171, 172, 180, 180, 187, 187, 200, 206, 208, 215, 221, 222, 240, 247, 264, 266, 271, 279, 296, 304, 307, 323, 333, 385, 401, 413, 428, 442, 470, 471, 480, 487, 488, 501, 506, 507, 513, 596, 627, 636, 641, 649, 654, 679, 682, 696, 724, 725, 751, 767, 820], "ζ = 1": [58, 66, 68, 72, 72, 74, 77, 79, 91, 99, 99, 103, 113, 125, 130, 141, 147, 155, 162, 164, 167, 170, 173, 178, 183, 183, 188, 194, 194, 196, 203, 220, 222, 230, 251, 263, 264, 277, 278, 299, 306, 312, 326, 332, 385, 399, 406, 431, 439, 469, 472, 480, 486, 492, 504, 505, 507, 513, 596, 627, 635, 642, 654, 655, 676, 683, 698, 714, 739, 746, 768, 814]}, "(0, ζ, 0)": {"ζ = 0": [0, 0, 0, 53, 55, 74, 83, 98, 101, 101, 112, 114, 120, 120, 133, 135, 143, 150, 155, 160, 165, 165, 170, 174, 177, 189, 204, 212, 213, 221, 222, 226, 234, 241, 244, 245, 264, 274, 292, 297, 303, 305, 308, 338, 370, 387, 421, 423, 437, 470, 471, 479, 481, 490, 500, 502, 509, 516, 618, 628, 637, 641, 642, 656, 678, 683, 699, 704, 735, 752, 766, 812], "ζ = 1/2*": [36, 37, 57, 61, 68, 78, 84, 86, 99, 100, 109, 109, 117, 125, 127, 135, 146, 152, 155, 160, 164, 168, 168, 175, 179, 187, 196, 206, 208, 217, 218, 221, 224, 228, 234, 257, 260, 281, 288, 297, 306, 313, 321, 330, 380, 392, 415, 425, 438, 470, 472, 477, 486, 491, 501, 502, 511, 512, 615, 626, 628, 641, 652, 655, 677, 683, 698, 709, 737, 748, 768, 813], "ζ = 1": [58, 66, 68, 72, 72, 74, 77, 79, 91, 99, 99, 103, 113, 125, 130, 141, 147, 155, 162, 164, 167, 170, 173, 178, 183, 183, 188, 194, 194, 196, 203, 220, 222, 230, 251, 263, 264, 277, 278, 299, 306, 312, 326, 332, 385, 399, 406, 431, 439, 469, 472, 480, 486, 492, 504, 505, 507, 513, 596, 627, 635, 642, 654, 655, 676, 683, 698, 714, 739, 746, 768, 814]}, "(0, 0, ζ)": {"ζ = 0": [0, 0, 0, 53, 55, 74, 83, 94, 98, 101, 104, 114, 120, 120, 133, 135, 150, 155, 159, 160, 165, 167, 171, 173, 177, 204, 205, 208, 215, 218, 221, 234, 234, 241, 244, 246, 264, 274, 274, 292, 300, 303, 305, 308, 338, 385, 421, 423, 440, 471, 478, 479, 481, 490, 494, 500, 509, 574, 595, 628, 637, 642, 645, 656, 666, 678, 696, 729, 735, 755, 766, 812], "ζ = 1/4*": [34, 42, 59, 66, 72, 76, 84, 89, 93, 96, 102, 117, 118, 121, 124, 126, 140, 149, 149, 155, 156, 161, 173, 173, 186, 195, 203, 203, 215, 215, 218, 223, 235, 238, 244, 263, 265, 268, 277, 293, 296, 303, 306, 326, 343, 369, 396, 402, 448, 472, 477, 486, 486, 496, 498, 503, 515, 570, 596, 629, 638, 641, 645, 656, 667, 681, 691, 731, 732, 754, 764, 810], "ζ = 1/2": [53, 66, 67, 71, 72, 76, 80, 88, 90, 102, 105, 108, 108, 122, 126, 126, 138, 144, 146, 148, 155, 159, 171, 173, 175, 200, 201, 204, 206, 208, 218, 221, 230, 235, 245, 263, 264, 266, 280, 293, 299, 306, 314, 349, 352, 355, 372, 374, 449, 472, 476, 489, 491, 500, 502, 507, 520, 565, 596, 630, 639, 640, 646, 656, 670, 684, 686, 727, 734, 753, 761, 807]}}, "density_of_states": {"bin_width_cm-1": 50, "percent_of_modes": [1, 12, 12, 13, 10, 7, 7, 3, 2, 8, 5, 1, 6, 6, 5, 2, 1]}, "mean_frequency_cm-1": 330, "mean_frequency_by_element_cm-1": {"Ba": 104, "La": 124, "Ga": 253, "O": 425}, "debye_temperature_of_the_mean_frequency_K": 634, "widest_gap_cm-1": 39, "branch_groups": [{"branches": 49, "range_cm-1": [0, 453], "kinetic_energy_percent": {"O": 45, "Ga": 31, "Ba": 12, "La": 12}}, {"branches": 9, "range_cm-1": [469, 574], "kinetic_energy_percent": {"O": 82, "Ga": 18}}, {"branches": 12, "range_cm-1": [595, 755], "kinetic_energy_percent": {"O": 89, "Ga": 11}}, {"branches": 1, "range_cm-1": [761, 768], "kinetic_energy_percent": {"O": 95}}, {"branches": 1, "range_cm-1": [807, 824], "kinetic_energy_percent": {"O": 94}}], "zero_point_energy_meV_per_atom": 61.4, "vibrational_free_energy_meV_per_atom": {"50 K": 61, "100 K": 59, "200 K": 47, "298 K": 27, "600 K": -70, "1000 K": -256}, "vibrational_entropy_J_per_K_mol_atoms": {"50 K": 2.1, "100 K": 6.9, "200 K": 15.8, "298 K": 22.9, "600 K": 38.1, "1000 K": 50.3}, "isochoric_heat_capacity_J_per_K_mol_atoms": {"50 K": 4.3, "100 K": 9.7, "200 K": 16.1, "298 K": 19.6, "600 K": 23.2, "1000 K": 24.3}, "isochoric_specific_heat_at_298_K_J_per_g_K": 0.393, "mean_on_site_force_constant_N_per_m": {"Ba": 107, "La": 168, "Ga": 382, "O": 212}, "rms_displacement_along_one_axis_at_298_K_Å": {"Ba": 0.088, "La": 0.085, "Ga": 0.075, "O": 0.1}, "rms_displacement_along_one_axis_at_0_K_Å": {"Ba": 0.037, "La": 0.036, "Ga": 0.038, "O": 0.06}, "rms_displacement_by_axis_at_298_K_Å": {"Ba": {"a": 0.096, "b": 0.078, "c": 0.088}, "La": {"a": 0.067, "b": 0.1, "c": 0.086}, "Ga": {"a": 0.073, "b": 0.076, "c": 0.076}, "O": {"a": 0.1, "b": 0.111, "c": 0.09}}}, "ground_state": {"method": "r²SCAN", "program": "dft", "energy_above_hull_meV_per_atom": 0, "magnetic_order": "none"}, "notes_on_the_results": {"notes": ["The zone's boundary is listed only where a wave doubles the cell. The softest mode there has 43% of its kinetic energy on O, 36% on La and 19% on Ga. O moves furthest."]}, "run_times": {"this_property": ["r²SCAN single point, 43 runs (24 atoms, 32 k-points): 22 to 58 s each on 4 vCPUs, summing to 24 min.", "r²SCAN single point, 137 runs (48 atoms, 16 k-points): 9 to 29 s each on 16 vCPUs (AMD EPYC), summing to 40 min.", "r²SCAN DFPT permittivity and Born charges with their ground state (24 atoms, 24 k-points, further k-points of its own for the field's response): 22 s on 16 vCPUs (AMD EPYC).", "phonopy, phonon spectrum and thermal properties from given force constants (24 atoms): 6 s on 4 vCPUs (AMD EPYC).", "phonopy, phonon density of states from given force constants (24 atoms): 3 s on 4 vCPUs (AMD EPYC).", "phonopy, phonon dispersion from given force constants (24 atoms): 2 s on 4 vCPUs (AMD EPYC).", "Together these used 12 vCPU-hours."]}}